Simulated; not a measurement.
{"formula": "SrCaNF", "space_group": "R3m", "property": "spin–orbit splittings at the band edges", "method": {"name": "r²SCAN with spin–orbit coupling", "program": "dft", "known_error": "In our tests on 11 semiconductors with no atom heavier than tellurium, r²SCAN's split-off energies were typically 5% under the measured ones (in Carrier and Wei, arXiv:cond-mat/0403409), while its gaps are usually too narrow, and its spin splittings have had only one test against measurement (Sakano et al., arXiv:1205.3005)."}, "notes": ["The bands, and so the gap, were made self-consistent with spin–orbit coupling, with no atom moved.", "Coordinates of k are in the reciprocal axes of the conventional cell.", "The remaining notes are on the crystal's structure and ground state.", "The gap in r²SCAN is typically 20 to 30% too narrow, by our tests."], "values": {"r²SCAN_gap_without_the_coupling_eV": 2.1, "r²SCAN_gap_with_the_coupling_eV": 2.1, "valence_top_at": "near k = (0.33, 0, 0.08)", "conduction_bottom_at": "Γ", "valence_spin_splitting_meV": 1, "conduction_spin_splitting_meV": 0, "conduction_spin_splitting_coefficient_α_eV_Å": 0.06}, "structure": {"cell": {"a": 3.575, "c": 18.539}, "sites": [["Sr", "3a", 0, 0, 0], ["Ca", "3a", 0, 0, 0.1896], ["N", "3a", 0, 0, 0.5899], ["F", "3a", 0, 0, 0.7687]], "relaxed_in": "r²SCAN", "starting_structure": "a calculated one from the Alexandria database"}, "ground_state": {"method": "r²SCAN", "program": "dft", "energy_above_hull_meV_per_atom": 72, "magnetic_order": "none"}, "notes_on_the_results": {"notes": ["Without the coupling, neither edge is a threefold level that lies clear of the other bands, so no split-off energy is given.", "Spins at the valence edge: the band's two branches lie within 1 meV of each other. The edge is a valley away from the k-points at which time reversal makes them meet, so it has no linear coefficient.", "Spins at the conduction edge: the band's two branches lie within 1 meV of each other. Near Γ they part by 2αk, with a linear coefficient α of 0.06 eV Å across [0 0 1] and next to nothing along it. The spins circle round the point at right angles to k, in Rashba's pattern. Their component along any one axis makes up at most 50% of their squared length, with each direction of k weighted by its splitting squared. Rashba's pattern makes up 100% of the spins' squared length, with the same weights."]}, "run_times": {"this_property": ["r²SCAN+SOC single point with band energies (4 atoms, 196 k-points, with a search for the band edges over many further k-points): 18 s on 4 vCPUs (AMD EPYC)."]}}